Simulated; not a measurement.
{"formula": "FeCo2Ni9", "space_group": "P4/mmm", "property": "plasma frequency and Fermi velocity", "method": {"name": "r²SCAN", "program": "The DFT code and BoltzTraP2 26.3.1", "known_error": "In our tests on 28 metals, its plasma frequencies missed the measured ones by 13% in the median and were mostly too high, most of all in the magnets Fe and FeSn, at 1.7 and 2.6 times the measured."}, "notes": ["BoltzTraP2 interpolated the bands from 371 irreducible k-points. The sums over the Fermi surface are at 300 K, without spin–orbit coupling. The plasma frequency is Drude's, unscreened. All electrons are taken to have one mean free path λ, which isn't calculated. Correlations that make electrons heavier are left out.", "These are the figures of the magnetic order that is given, and can change much with that order.", "The remaining notes are on the crystal's structure and ground state.", "r²SCAN puts the magnetic metals Cr, Fe and Co too low in energy beside many of their compounds, so one that has been made can seem unstable, most of all where that element is among its competing phases.", "r²SCAN can give a metal moments that are too large, or that the real one lacks, and can choose the wrong order."], "structure": {"cell": {"a": 3.478, "c": 10.621}, "sites": [["Fe", "1a", 0, 0, 0], ["Co", "2g", 0, 0, 0.3337], ["Ni", "1c", 0.5, 0.5, 0], ["Ni", "2e", 0, 0.5, 0.5], ["Ni", "2h", 0.5, 0.5, 0.3336], ["Ni", "4i", 0, 0.5, 0.1669]], "relaxed_in": "r²SCAN", "starting_structure": "a calculated one from the Alexandria database"}, "values": {"plasma_frequency_eV": 6.47, "rms_fermi_velocity_1e5_m_per_s": 4.6, "resistivity_times_mean_free_path_1e-16_ohm_m2": 7.57, "lowest_plasma_frequency_eV": 6.38, "highest_plasma_frequency_eV": 6.51, "resistivity_times_mean_free_path_along_best_axis_1e-16_ohm_m2": 7.16, "resistivity_times_mean_free_path_along_worst_axis_1e-16_ohm_m2": 8.55, "spin_polarisation_of_current_percent": 63}, "ground_state": {"method": "r²SCAN", "program": "dft", "energy_above_hull_meV_per_atom": 23, "magnetic_order": "ferromagnetic"}, "notes_on_the_results": {"notes": ["The plasma frequency is 6.51 eV in the ab plane and 6.38 along c, with a root mean square of 6.47.", "The resistivity times λ is 7.16 × 10⁻¹⁶ Ω m² in the ab plane and 8.55 along c, with a harmonic mean of 7.57.", "The mean plasma frequency is 5.84 eV for the majority spin and 2.77 eV for the minority spin, which add in squares. In these sums the two spins have 0.13 and 0.68 states per eV and atom, with root-mean-square velocities of 10.3 and 2.16 × 10⁵ m/s. With one relaxation time, the current's spin polarisation is 63%, in favour of the majority spin."]}, "run_times": {"this_property": ["r²SCAN single point with band energies, 8 runs (12 atoms, 726 k-points, spin-polarised): from 17 s (bands at 164 k-points) to 76 s (bands at 160 k-points) on 16 vCPUs, summing to 5.9 min.", "BoltzTraP2, band interpolation and Boltzmann transport, 3 runs (12 atoms): from 41 s (31 bands, 164 irreducible k-points) to 52 s (31 bands, 371 irreducible k-points) on 4 vCPUs (AMD EPYC), summing to 2.4 min.", "Together these used 1.7 vCPU-hours."]}}